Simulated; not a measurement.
{"property": "XPS core-level shifts at a defect", "host": "zinc-blende InP", "formula": "InP", "space_group": "F-43m", "defect": "an interstitial In", "symbol": "In_i(+1)", "charge": 1, "series": ["Core-level shifts of the host's atoms around native defects in zinc-blende InP"], "method": "Every value is calculated by DFT, and not measured, in the plane-wave PAW program VASP 6.6.1. The cell has 216 sites, on a lattice from r²SCAN in our DFT code, with one mean-value k-point, a cutoff of 320 eV and the PAW files In and P_GW. The In that gets a hole has In_d instead, whose d shell is in the valence, both with the hole and without, but not in the relaxation or the table of atoms. The start is the lowest state of this charge in an earlier search of many sites, shapes and spins, in r²SCAN and HSE06. Its relaxation is in the meta-GGA r²SCAN, as a closed shell. That state's bonds, charges and core levels are used to choose at most three atoms, within 5.5 Å of the defect. On that structure, r²SCAN, the screened hybrid HSE06 and the GGA PBEsol give each one's binding energy as the difference of two total energies (ΔSCF), without and with a whole core hole. Its electron leaves the cell, the valence electrons relax, and the atoms and the other core electrons are held. The hole has no spin, and there is no spin–orbit coupling. Such an energy holds a constant of the PAW file, so only its shift is given, from a reference in the same supercell. Our own code aligns each cell with the perfect one by its far atoms' core levels, and takes out the potential of a charged defect's images, as Kumagai and Oba's point charges (Phys. Rev. B 89, 195205) in the crystal's calculated static permittivity. Bader charges are from critic2, with the smooth valence density summed in the whole density's basins, so they can differ from all-electron ones. The warm-ups start from neutral atoms' density, which in a charged cell draws a harmless warning from VASP's mixer (BRMIX).", "definitions": "A positive shift is to a higher binding energy. It's that between two peaks of one sample, with one Fermi level, in the limit of few defects. A defect that moves the Fermi level also moves all the peaks together, which isn't counted. A charged defect's own potential is counted, with no screening by free carriers or by a nearby defect of the other sign. The initial-state part is from the Kohn–Sham core level in the ground state, and the screening part is the rest, which is negative where the electrons screen the hole better than at the reference. The final state is the one that an SCF with a closed shell reached, and there are no satellites, widths or intensities. Few atoms lie beside a dilute defect, so a shift doesn't show that its peak could be seen. A small v is a vacancy.", "lab_check": "This method missed its lab check, whose mark was a mean miss of 25%. On 36 shifts of a host's atom with one or two known bonds changed, r²SCAN's mean miss was 0.63 eV, or 56% of the measured shifts' mean size (59% in HSE06 and 52% in PBEsol). Of the 34 that were measured at 0.3 eV or more, it gave 33 the right sign and 1 almost no shift, but it gave the smaller shift of Si–H in silicon the wrong sign. All are lines of O, C, Si, Ge or As, so no metal's line was checked, and none was measured at a lone defect in a bulk crystal. They are of the same bond at a surface, at an interface or in a film, where its strain, screening and charge differ. Our shift was too large in 13 of the 14 where our defect was charged (mostly O–H), and too small in 15 of the 22 where it was neutral. On 6 shifts between two forms of a guest, mostly in heavily doped or implanted samples, r²SCAN's mean miss was 2.55 eV (89%), with every sign right. Most of that miss is from two shifts in SiO₂ between forms of opposite charge, which it made about 2.5 times too large.", "known_error": "In our tests in r²SCAN, a cell about twice as large moved 35 shifts at 16 charged defects by a mean 0.02 eV (1.5% of their mean size) and at most 0.08, and 12 shifts at 6 neutral ones by a mean 0.04 eV (6%) and at most 0.15, at a deep defect in silicon. A cutoff of 600 eV with harder PAW files for the light elements moved 20 shifts by a mean 0.01 eV (0.7%). Like atoms' core levels in the perfect cells differ by up to 0.04 eV, and mostly by under 0.01, so a shift of under 0.1 eV means little. Searching 47 defects again, with three times the random moves, found a state that was over 0.1 eV lower at 5 of their 154 stable charges (3%), all in oxides.", "notes": ["With one k-point, atoms that should be alike beside a deep defect in silicon can differ in their places and shifts, and the most shifted of them is the one given. This host's narrow gap probably gives it the same error.", "In our tests on a few gas molecules, the frozen core of this PAW file for P made P 2p shifts about 8% larger than all-electron ΔSCF's in PySCF."], "lines": [{"line": "In 3d", "atom": "In1", "which": "part of the defect itself, on no site of In's own or sharing one", "neighbours_in_r²SCAN": "4 P at 2.69 to 2.70 Å and 6 In at 3.09 to 3.10 Å", "Bader_charge_in_r²SCAN_e": 0.41, "against": "the line of In in the perfect crystal", "shift_eV": {"r²SCAN": -0.07, "HSE06": -0.05, "PBEsol": -0.06}, "agreement_between_methods": "The three methods agree that it's within 0.1 eV of zero. They span 0.02 eV.", "parts_in_r²SCAN_eV": {"initial_state": 0.17, "screening": -0.24}, "alignment_and_images_included_in_r²SCAN_eV": 0.23, "reference_sites_in_r²SCAN": [{"neighbours": "4 P at 2.56 Å", "Bader_charge_e": 0.82}]}, {"line": "P 2p", "atom": "P5", "which": "of the P at and around the defect, the one with the largest initial-state shift, which is on or near a site of its own, 2.7 Å from the nearest part of the defect", "neighbours_in_r²SCAN": "5 In at 2.57 to 2.70 Å", "Bader_charge_in_r²SCAN_e": -0.85, "against": "the line of P in the perfect crystal", "shift_eV": {"r²SCAN": 0.27, "HSE06": 0.28, "PBEsol": 0.27}, "agreement_between_methods": "The three methods agree on the sign. They span 0.01 eV, or 4% of their mean size.", "parts_in_r²SCAN_eV": {"initial_state": 0.47, "screening": -0.2}, "alignment_and_images_included_in_r²SCAN_eV": 0.23, "reference_sites_in_r²SCAN": [{"neighbours": "4 In at 2.56 Å", "Bader_charge_e": -0.82}]}, {"line": "In 3d", "atom": "In8", "which": "of the In at and around the defect, the one with the largest initial-state shift, which is bonded to the defect's own In", "neighbours_in_r²SCAN": "4 P at 2.53 to 2.69 Å and 1 In at 3.09 Å", "Bader_charge_in_r²SCAN_e": 0.81, "against": "the line of In in the perfect crystal", "shift_eV": {"r²SCAN": 0.39, "HSE06": 0.4, "PBEsol": 0.35}, "agreement_between_methods": "The three methods agree on the sign. They span 0.05 eV, or 13% of their mean size.", "parts_in_r²SCAN_eV": {"initial_state": 0.45, "screening": -0.06}, "alignment_and_images_included_in_r²SCAN_eV": 0.23, "reference_sites_in_r²SCAN": [{"neighbours": "4 P at 2.56 Å", "Bader_charge_e": 0.82}]}], "structure_in_r²SCAN": {"shape": "One In lies between the sites, with 4 P at 2.69 to 2.70 Å and 6 In at 3.09 to 3.10 Å.", "largest_force_eV_per_Å": 0.02, "triplet_above_the_closed_shell_at_this_structure_and_k_point_eV": 0.89, "primitive_cell_Å": ["2.9534 -2.9534 0.0000", "-2.9534 0.0000 -2.9533", "2.9534 2.9534 0.0000"], "supercell_matrix": [[-3, -6, -3], [-3, 0, 3], [-3, 0, -3]], "nearest_image_Å": 17.7}, "run_times": ["r²SCAN relaxation in VASP, with core levels and a triplet's single point (217 atoms): 1,416 s on 16 vCPUs (AMD EPYC).", "r²SCAN relaxation of the perfect cell in VASP, with core levels (216 atoms): 286 s on 16 vCPUs (Intel Xeon).", "r²SCAN single point in VASP, and its Bader charges in critic2, 2 runs (216 to 217 atoms): 446 to 504 s each on 16 vCPUs (AMD EPYC).", "r²SCAN single points without a core hole and with each, in VASP, from a semilocal warm-up, 5 runs (216 to 217 atoms): 678 to 1,159 s each on 16 vCPUs (AMD EPYC).", "HSE06 single point without a core hole, in VASP, from a semilocal warm-up, 5 runs (216 to 217 atoms): 1,300 to 2,700 s each on 16 vCPUs (AMD EPYC, Intel Xeon).", "HSE06 single point with a core hole, in VASP, from a semilocal warm-up, 5 runs (216 to 217 atoms): 1,732 to 2,738 s each on 16 vCPUs (AMD EPYC, Intel Xeon).", "PBEsol single points without a core hole and with each, in VASP, from a semilocal warm-up, 5 runs (216 to 217 atoms): 291 to 674 s each on 16 vCPUs (AMD EPYC, Intel Xeon).", "PBEsol single point without a core hole, in VASP, from a semilocal warm-up (216 atoms): 126 s on 16 vCPUs (Intel Xeon)."]}